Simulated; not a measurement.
{"property": "XPS core-level shifts at a defect", "host": "α-Al₂O₃", "formula": "Al2O3", "space_group": "R-3c", "defect": "N on a site of O next to a vacancy of O", "symbol": "N_O–v_O(+1)", "charge": 1, "series": ["Core-level shifts of N in α-Al₂O₃", "Core-level shifts of the host's atoms around a guest on a site of O next to a vacancy of O in α-Al₂O₃"], "method": "Every value is calculated by DFT, and not measured, in the plane-wave PAW program VASP 6.6.1. The cell has 190 sites, on a lattice from r²SCAN in our DFT code, with one mean-value k-point, a cutoff of 410 eV and the PAW files Al_GW, N and O. The start is the lowest state of this charge in an earlier search of many sites, shapes and spins, in r²SCAN and HSE06. Its relaxation is in the meta-GGA r²SCAN, as a closed shell. That state's bonds, charges and core levels are used to choose at most three atoms, within 5.5 Å of the defect. On that structure, r²SCAN, the screened hybrid HSE06 and the GGA PBEsol give each one's binding energy as the difference of two total energies (ΔSCF), without and with a whole core hole. Its electron leaves the cell, the valence electrons relax, and the atoms and the other core electrons are held. The hole has no spin, and there is no spin–orbit coupling. Such an energy holds a constant of the PAW file, so only its shift is given, from a reference in the same supercell. Our own code aligns each cell with the perfect one by its far atoms' core levels, and takes out the potential of a charged defect's images, as Kumagai and Oba's point charges (Phys. Rev. B 89, 195205) in the crystal's calculated static permittivity. Bader charges are from critic2, with the smooth valence density summed in the whole density's basins, so they can differ from all-electron ones. The warm-ups start from neutral atoms' density, which in a charged cell draws a harmless warning from VASP's mixer (BRMIX).", "definitions": "A positive shift is to a higher binding energy. It's that between two peaks of one sample, with one Fermi level, in the limit of few defects. A defect that moves the Fermi level also moves all the peaks together, which isn't counted. A charged defect's own potential is counted, with no screening by free carriers or by a nearby defect of the other sign. The initial-state part is from the Kohn–Sham core level in the ground state, and the screening part is the rest, which is negative where the electrons screen the hole better than at the reference. The final state is the one that an SCF with a closed shell reached, and there are no satellites, widths or intensities. Few atoms lie beside a dilute defect, so a shift doesn't show that its peak could be seen. A small v is a vacancy.", "lab_check": "This method missed its lab check, whose mark was a mean miss of 25%. On 36 shifts of a host's atom with one or two known bonds changed, r²SCAN's mean miss was 0.63 eV, or 56% of the measured shifts' mean size (59% in HSE06 and 52% in PBEsol). Of the 34 that were measured at 0.3 eV or more, it gave 33 the right sign and 1 almost no shift, but it gave the smaller shift of Si–H in silicon the wrong sign. All are lines of O, C, Si, Ge or As, so no metal's line was checked, and none was measured at a lone defect in a bulk crystal. They are of the same bond at a surface, at an interface or in a film, where its strain, screening and charge differ. Our shift was too large in 13 of the 14 where our defect was charged (mostly O–H), and too small in 15 of the 22 where it was neutral. On 6 shifts between two forms of a guest, mostly in heavily doped or implanted samples, r²SCAN's mean miss was 2.55 eV (89%), with every sign right. Most of that miss is from two shifts in SiO₂ between forms of opposite charge, which it made about 2.5 times too large.", "known_error": "In our tests in r²SCAN, a cell about twice as large moved 35 shifts at 16 charged defects by a mean 0.02 eV (1.5% of their mean size) and at most 0.08, and 12 shifts at 6 neutral ones by a mean 0.04 eV (6%) and at most 0.15, at a deep defect in silicon. A cutoff of 600 eV with harder PAW files for the light elements moved 20 shifts by a mean 0.01 eV (0.7%). Like atoms' core levels in the perfect cells differ by up to 0.04 eV, and mostly by under 0.01, so a shift of under 0.1 eV means little. Searching 61 defects again, with three times the random moves, found a lower state at 7 of their 183 stable charges (4%).", "notes": ["In our tests on a few gas molecules, the frozen core of this PAW file for Al put two Al 2p shifts a mean 0.15 eV (12%) off all-electron ΔSCF's in PySCF."], "lines": [{"line": "N 1s", "atom": "N1", "which": "the defect's own N", "neighbours_in_r²SCAN": "4 Al at 1.84 to 1.93 Å", "Bader_charge_in_r²SCAN_e": -2.31, "against": "the line of N_O(-1) in the same crystal", "shift_eV": {"r²SCAN": 1.54, "HSE06": 1.54, "PBEsol": 1.48}, "agreement_between_methods": "The three methods agree on the sign. They span 0.06 eV, or 4% of their mean size.", "parts_in_r²SCAN_eV": {"initial_state": 1.83, "screening": -0.29}, "alignment_and_images_included_in_r²SCAN_eV": 0.64, "reference_sites_in_r²SCAN": [{"neighbours": "4 Al at 1.82 to 1.89 Å", "Bader_charge_e": -2.32}]}, {"line": "Al 2p", "atom": "Al4", "which": "the Al whose bonds the defect changes most, or one of several such, which is on or near a site of its own, 1.9 Å from the nearest part of the defect", "neighbours_in_r²SCAN": "4 O at 1.78 to 2.00 Å and 1 N at 1.87 Å", "Bader_charge_in_r²SCAN_e": 2.47, "against": "the line of Al in the perfect crystal", "shift_eV": {"r²SCAN": -0.16, "HSE06": -0.14, "PBEsol": -0.11}, "agreement_between_methods": "The three methods agree on the sign. They span 0.05 eV, or 37% of their mean size.", "parts_in_r²SCAN_eV": {"initial_state": -0.08, "screening": -0.08}, "alignment_and_images_included_in_r²SCAN_eV": 0.3, "reference_sites_in_r²SCAN": [{"neighbours": "6 O at 1.86 to 1.97 Å", "Bader_charge_e": 2.51}]}, {"line": "O 1s", "atom": "O9", "which": "of the O at and around the defect, the one with the largest initial-state shift, which is on or near a site of its own, 2.5 Å from the nearest part of the defect", "neighbours_in_r²SCAN": "4 Al at 1.88 to 2.05 Å", "Bader_charge_in_r²SCAN_e": -1.68, "against": "the line of O in the perfect crystal", "shift_eV": {"r²SCAN": 0.61, "HSE06": 0.62, "PBEsol": 0.57}, "agreement_between_methods": "The three methods agree on the sign. They span 0.05 eV, or 8% of their mean size.", "parts_in_r²SCAN_eV": {"initial_state": 0.82, "screening": -0.21}, "alignment_and_images_included_in_r²SCAN_eV": 0.28, "reference_sites_in_r²SCAN": [{"neighbours": "4 Al at 1.86 to 1.97 Å", "Bader_charge_e": -1.67}]}], "structure_in_r²SCAN": {"shape": "One N lies on a 4-fold site of O, with 4 Al at 1.84 to 1.93 Å. A 4-fold site of O is empty, 2.33 Å from the N.", "largest_force_eV_per_Å": 0.02, "triplet_above_the_closed_shell_at_this_structure_and_k_point_eV": 3.3, "nearest_and_most_shifted_atoms": {"columns": "atom, x, y and z (Å from the defect's middle), Bader charge (e), and initial-state shift (eV; Al 2p, N 1s and O 1s) from its own site in the perfect crystal, or for one of the defect's own atoms from its reference", "rows": ["N1 -1.007 -0.584 0.008 -2.31 +1.83", "Al2 -0.420 -2.128 -0.814 +2.50 -0.22", "Al3 -0.577 0.549 1.418 +2.46 -0.03", "Al4 -0.598 0.557 -1.417 +2.47 -0.08", "Al5 -2.767 -0.775 0.786 +2.49 +0.14", "Al6 2.050 2.157 -1.008 +2.48 +0.77", "Al7 2.041 -0.992 0.996 +2.48 +0.76", "O8 -1.154 1.892 -0.032 -1.68 +0.17", "O9 0.491 1.927 -2.107 -1.68 +0.82", "O10 0.313 -0.867 -2.198 -1.68 +0.21", "O11 0.309 2.009 2.083 -1.68 +0.58", "O12 0.531 -0.787 2.179 -1.69 +0.59", "O13 2.637 0.452 2.100 -1.67 +0.73", "O14 2.634 0.719 -2.128 -1.67 +0.77", "O15 -2.159 0.493 2.216 -1.68 +0.33", "O16 -2.093 -2.040 2.161 -1.67 +0.21", "O17 3.545 1.855 -0.021 -1.67 +0.64", "O18 3.544 -0.689 0.000 -1.67 +0.62", "O19 2.667 3.298 -2.238 -1.67 +0.66"]}, "references": {"N_O(-1)": "One N lies on a 4-fold site of O, with 4 Al at 1.82 to 1.89 Å."}, "primitive_cell_Å": ["-4.7596 0.0000 0.0000", "2.3798 -4.1219 0.0000", "-2.3798 1.3740 4.3321"], "supercell_matrix": [[-2, -3, -1], [0, 2, -1], [3, 0, -1]], "nearest_image_Å": 12.7}, "run_times": ["r²SCAN relaxation in VASP, with core levels and a triplet's single point, 2 runs (189 to 190 atoms): 639 to 652 s each on 16 vCPUs (AMD EPYC).", "r²SCAN relaxation of the perfect cell in VASP, with core levels and Bader charges (190 atoms): 284 s on 16 vCPUs (AMD EPYC).", "r²SCAN single point in VASP, and its Bader charges in critic2, 3 runs (189 to 190 atoms): 181 to 226 s each on 16 vCPUs (AMD EPYC, Intel Xeon).", "r²SCAN single points without a core hole and with each, in VASP, from a semilocal warm-up, 4 runs (189 to 190 atoms): 305 to 1,168 s each on 16 vCPUs (AMD EPYC).", "HSE06 single point without a core hole, in VASP, from a semilocal warm-up, 3 runs (189 to 190 atoms): 842 to 979 s each on 16 vCPUs (AMD EPYC, Intel Xeon).", "HSE06 single point with a core hole, in VASP, from a semilocal warm-up, 6 runs (189 to 190 atoms): 798 to 1,133 s each on 16 vCPUs (AMD EPYC, Intel Xeon).", "PBEsol single points without a core hole and with each, in VASP, from a semilocal warm-up, 4 runs (189 to 190 atoms): 177 to 722 s each on 16 vCPUs (AMD EPYC).", "PBEsol single point without a core hole, in VASP, from a semilocal warm-up (190 atoms): 63 s on 16 vCPUs (Intel Xeon)."]}